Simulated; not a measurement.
{"formula": "V12MnGe3", "space_group": "Pmmm", "property": "relaxed structure and formation energy", "method": {"name": "r²SCAN", "program": "dft", "known_error": "On magnetic metals in our tests, it missed measured formation enthalpies by 0.08 eV per atom and volumes by 2% on average. Its competing phases and elements may have used any of our builds. Put on one zero, their energies agreed within 0.13 meV per atom in nine of ten, but about one magnetic run in fifty ended in another state."}, "notes": ["A learned potential took the relaxation's first steps, and DFT finished it. No distortion of lower symmetry was looked for, except any that an order of spins or orbitals brings, so the crystal may be unstable against one.", "The hull is built from a list of measured and predicted phases of these elements, in the same method. Most of those were relaxed by a learned potential and then loosely by DFT, which in a few left the potential's cell as it was.", "In our tests the cohesive energies of 22 transition metals missed by 0.4 eV per atom on average, and a compound carries its elements' errors in proportion.", "The states at the Fermi level are averaged over about 0.1 eV.", "A label such as V1 counts that element's sites, in the structure's order.", "The formation energy is relative to bcc V, antiferromagnetic δ-Mn (lower in r²SCAN than its usual form) and diamond Ge.", "Our list of phases has no other structure of this formula, so none was compared.", "r²SCAN can give a metal moments that are too large, or that the real one lacks, and can choose the wrong order."], "structure": {"cell": {"a": 4.724, "b": 4.716, "c": 9.444}, "sites": [["V", "2m", 0, 0.2552, 0], ["V", "2n", 0, 0.2483, 0.5], ["V", "2s", 0.5, 0, 0.1183], ["V", "2s", 0.5, 0, 0.3709], ["V", "4x", 0.2567, 0.5, 0.246], ["Mn", "1f", 0.5, 0.5, 0], ["Ge", "1h", 0.5, 0.5, 0.5], ["Ge", "2q", 0, 0, 0.2506]], "relaxed_in": "r²SCAN", "before_relaxation": {"source": "a calculated one from the Alexandria database", "space_group": "Pmmm", "cell": {"a": 4.734, "b": 4.736, "c": 9.462}, "sites": [["V", "2m", 0, 0.2562, 0], ["V", "2n", 0, 0.2464, 0.5], ["V", "2s", 0.5, 0, 0.1172], ["V", "2s", 0.5, 0, 0.3709], ["V", "4x", 0.2559, 0.5, 0.2429], ["Mn", "1f", 0.5, 0.5, 0], ["Ge", "1h", 0.5, 0.5, 0.5], ["Ge", "2q", 0, 0, 0.2503]]}}, "values": {"formation_energy_eV_per_atom": -0.31, "energy_above_hull_meV_per_atom": 10, "cohesive_energy_eV_per_atom": 4.74, "band_gap_eV": 0.0, "states_at_fermi_level_per_eV_per_atom": 0.82, "unenhanced_sommerfeld_coefficient_mJ_per_K2_per_mol_of_atoms": 1.94, "density_g_per_cm3": 6.98, "volume_Å3_per_atom": 13.15, "magnetic_order": "ferrimagnetic", "kind_of_order_is_decided_in_this_method": true, "net_moment_μB_per_formula_unit": 0.99, "dimensions_of_bonding": 3, "is_polar": false, "nearest_neighbours_Å": {"V–V": 2.23, "V–Mn": 2.59, "V–Ge": 2.62}, "neighbours": {"V1 and V3": "10 V (2 at 2.23 to 2.41 and 8 at 2.86 to 2.89 Å), 2 Mn at 2.61 to 2.63 Å and 2 Ge at 2.66 to 2.67 Å", "V2 and V4": "10 V (2 at 2.34 to 2.44 and 8 at 2.88 to 2.94 Å) and 4 Ge at 2.62 to 2.65 Å", "V5": "10 V (2 at 2.30 to 2.42 and 8 at 2.86 to 2.94 Å), 1 Mn at 2.59 Å and 3 Ge (2 at 2.65 and 1 at 2.66 Å)", "Mn": "12 V (4 at 2.59, 4 at 2.61 and 4 at 2.63 Å) [distorted icosahedron]", "Ge1 and Ge2": "12 V at 2.62 to 2.67 Å [icosahedron]"}, "lowest_mixture_of_other_formulas": [{"formula": "V3Ge", "space_group": "Pm-3n", "share_of_atoms": 0.625, "formation_energy_eV_per_atom": -0.384, "structure_is_from": "the Materials Project"}, {"formula": "V7Ge", "space_group": "Pm-3", "share_of_atoms": 0.25, "formation_energy_eV_per_atom": -0.205, "structure_is_by_analogy": true}, {"formula": "VMn", "space_group": "Pm-3m", "share_of_atoms": 0.125, "formation_energy_eV_per_atom": -0.224, "structure_is_from": "the Materials Project"}], "energy_above_that_mixture_meV_per_atom": 10}, "notes_on_the_results": {"notes": ["The relaxed crystal is itself among the listed phases, one from Alexandria."]}, "run_times": {"relaxation_and_ground_state": ["The learned potential PET-OMat, first guess at the structure, which DFT may not use (16 atoms): 8 s on 4 vCPUs (Intel Xeon).", "r²SCAN single point, 2 runs (16 atoms): 19 s (216 k-points, light settings) and 20 s (48 k-points, spin-polarised) on 4 vCPUs (AMD EPYC).", "r²SCAN single point, 22 runs: from 10 s (16 atoms, 180 k-points, spin-polarised, light settings) to 87 s (32 atoms, 224 k-points, spin-polarised) on 16 vCPUs (AMD EPYC), summing to 7.6 min.", "r²SCAN relaxation, 3 runs: from 17 s (16 atoms, 180 k-points, 6 steps) to 1.9 min (32 atoms, 224 k-points, spin-polarised, 5 steps) on 16 vCPUs (AMD EPYC), summing to 3.0 min.", "r²SCAN single point (16 atoms, 180 k-points, spin-polarised, light settings): 58 s on 16 vCPUs (AMD EPYC).", "r²SCAN single point with band energies (16 atoms, 448 k-points, bands at 207 k-points, spin-polarised): 48 s on 16 vCPUs (AMD EPYC).", "Together these used 3.3 vCPU-hours."]}}